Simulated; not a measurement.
{"formula": "Sc6OsO12", "space_group": "R-3", "property": "band gap", "method": {"name": "HSE06, without phonons or spin–orbit coupling", "program": "dft", "known_error": "In our one test on a magnet of a 4d or 5d metal HSE06's gap was about 2 eV wider than the measured one, and in 44 magnetic insulators of 3d metals it missed by 0.7 eV on average."}, "notes": ["Whether the gap is direct is judged in the zone of the magnetic cell, which is twice as large as the crystal's primitive cell and folds its bands.", "Spin–orbit coupling, which is left out, may change this gap.", "The remaining notes are on the crystal's structure and ground state.", "The magnetic orders were compared without spin–orbit coupling, which is strong on Os, and can change which is lowest.", "r²SCAN can choose the wrong magnetic order, or give one to a crystal that really has none."], "caution": "Some of these results are doubtful; see the notes after them.", "structure": {"cell": {"a": 9.242, "c": 8.714}, "sites": [["Sc", "18f", 0.0337, 0.2494, 0.6401], ["Os", "3a", 0, 0, 0], ["O", "18f", 0.0255, 0.1864, 0.8814], ["O", "18f", 0.0247, 0.2174, 0.3948]], "relaxed_in": "r²SCAN", "starting_structure": "a calculated one from the Alexandria database"}, "values": {"band_gap_eV": 1.39, "gap_type": "indirect", "least_direct_gap_eV": 1.44, "band_gap_with_spin_orbit_eV": null}, "ground_state": {"method": "r²SCAN", "program": "dft", "energy_above_hull_meV_per_atom": 0, "band_gap_eV": 0.24, "band_gap_with_spin_orbit_eV": 0.28, "magnetic_order": "antiferromagnetic"}, "notes_on_the_results": {"notes": ["HSE06 can hold up moments and open a false gap in a compound of a 4d or 5d metal that is really a metal, as many ruthenates and molybdates are.", "HSE06 with spin–orbit coupling isn't set up here for magnets. The change that the coupling makes in r²SCAN would leave a gap of 1.42 eV, but what it does to this partly filled shell there needn't hold in HSE06.", "The remaining notes are on the crystal's structure and ground state.", "In its magnetic order, a distortion strains the crystal by up to 0.9% and shifts atoms by up to 0.05 Å, which is averaged out in the structure that is given.", "The ground state's band edges weren't searched for again with spin–orbit coupling, so its gap with that may be too wide."]}, "run_times": {"this_property": ["HSE06 single point with band energies (38 atoms, 18 k-points, bands at 7 k-points, spin-polarised): 2.3 min on 16 vCPUs (Intel Xeon)."]}}